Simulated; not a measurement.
{"formula": "Co5RuAl6", "space_group": "Cmmm", "property": "magnetic ground state among collinear orders", "method": {"name": "r²SCAN", "program": "dft", "known_error": "On metals of V to Ni other than oxides and halides in our tests, it told rightly whether a magnet has a net moment or is an antiferromagnet in 82 of 96, made strong magnets' net moments 14% too large on average, and gave moments to 13 of 22 that have no magnetic order. Its competing phases and elements may have used any of our builds. Put on one zero, their energies agreed within 0.13 meV per atom in nine of ten, but about one magnetic run in fifty ended in another state."}, "notes": ["The moments are spins alone, and a site's is that within a sphere whose radius is about 0.4 of its atom's shortest bond.", "A label such as Co2 counts that element's sites, in the structure's order.", "Plain r²SCAN's moments in the antiferromagnetic metals that we tested were about right where the measured ones are large, but 1 to 2 μB too high where those are about 2 μB or less. Plain r²SCAN also gives moments, small or large, to many metals that have no magnetic order."], "caution": "Some of these results are doubtful; see the notes after them.", "values": {"magnetic_order": "antiferromagnetic", "kind_of_order_is_decided_in_this_method": false, "net_moment_μB_per_formula_unit": 0.0, "site_moments_μB": {"Co2": [0.48, -0.48], "Co3": [0.44, -0.44]}, "list_of_orders": [{"order": "the ground state's order (spins opposed in all of the Co3–Co3 pairs at 2.82 Å, none of the Co2–Co2 pairs at 4.04 Å and all at 4.06 Å)", "energy_meV_per_magnetic_atom": -1.0}, {"order": "no moments", "energy_meV_per_magnetic_atom": 0}, {"order": "spins opposed in all of the Co3–Co3 pairs at 2.82 Å, none of the Co2–Co2 pairs at 4.04 Å and none at 4.06 Å (0.3 μB on Co)", "energy_meV_per_magnetic_atom": 0.1}]}, "structure": {"cell": {"a": 4.027, "b": 12.085, "c": 5.762}, "sites": [["Co", "2a", 0, 0, 0], ["Co", "4i", 0, 0.3324, 0], ["Co", "4j", 0, 0.331, 0.5], ["Ru", "2d", 0, 0, 0.5], ["Al", "4l", 0, 0.5, 0.2453], ["Al", "8n", 0, 0.1685, 0.249]], "relaxed_in": "r²SCAN", "starting_structure": "a calculated one from the Alexandria database"}, "ground_state": {"method": "r²SCAN", "program": "dft", "energy_above_hull_meV_per_atom": 0}, "notes_on_the_results": {"notes": ["By their coarse meshes of k-points, the list's energies can be several meV off.", "The magnetic order is undecided, since the lowest states are too close to rank with confidence. The values are for one of them. Spins are opposed in all of the Co3–Co3 pairs at 2.81 Å and in all of the Co2–Co2 pairs at 2.83 Å. The spins form alternating (010) layers, 2.0 to 4.1 Å apart. DFT often gives a metal weak moments that the real one lacks, so this one's may not be real.", "This is the lowest state found from nine collinear starts. The list's distances and energies, per magnetic atom, are from rougher runs with fewer k-points, on the structure relaxed from parallel spins. With the two compared states relaxed and with the full k-points, this state lies 1.7 meV per magnetic atom below parallel spins. The atoms that count as magnetic here are 4/5 of the Co."]}}